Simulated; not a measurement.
{"material": "amorphous SrTiO₃", "defect": "Ge in place of Ti", "method": "These results are calculated by density functional theory, in the hybrid HSE06 unless a key names another functional. The film is modelled by 6 periodic cells, with no surface, which were chosen from 8 for a low energy and a wide gap. First the learned potential PET-MAD-S 1.6 quenched them from the melt at about 60 K/ps, with springs to keep hot anions from pairing. r²SCAN then aged each by keeping whichever of over 100 local disturbances lowered it, and r²SCAN+rVV10 relaxed it to zero stress. Plain r²SCAN then relaxed its atoms once more. Each site is a random Ti atom of a cell. The film only relaxes about the defect, and isn't melted or annealed with it, so an impurity that was there during growth may be bonded otherwise. Our plane-wave PAW DFT code relaxed each charge at fixed volume and spin, first in r²SCAN (500 eV) from distorted starts and from the neighbouring charges' structures, and then in HSE06 (450 eV) from the best of those, at Γ. Spin–orbit coupling and zero-point motion are left out. Charged cells have Kumagai and Oba's correction, and vertical levels that of Gake et al., both in our own code, with the film's dielectric constants from perturbation theory in r²SCAN, at Γ in one to three of its cells.", "known_error": "In our tests, mostly on vacancies, H and main-group guests in oxides and nitrides, a site's thermodynamic level in HSE06 moved by 0.05 eV in VASP at the same structures (root mean square), by 0.2 in a cell four times as large, and by 0.2 with 60% more starts, which moved a mean of six sites by 0.1. Most hardly moved, and a few by 1 eV or more. Those starts moved HSE06's vertical levels by 0.4 eV, and formation energies in both HSE06 and r²SCAN by 0.2, apart from two sites in Si₃N₄. Where we compared them, HSE06's gaps of such cells lay from about 1.5 eV under measured ones (SiO₂ and AlN) to about 1 over (Nb₂O₅), so whether a level near an edge is in a real film's gap isn't settled.", "check_against_measurements": "In HSE06, eleven vertical levels in amorphous oxides were 0.9 eV from measured absorption, photoemission and detrapping energies (root mean square), which misses our bar of 0.6, though an absorption also has the attraction that these leave out. The error in a change was 1.2 eV, against 2.1 for predicting none. HSE06's thermodynamic levels in two silicate glasses failed against redox potentials in melts: under 80% of pairs were in order, and changes were worse than predicting none. A melt compensates each charge and these cells don't, and the errors follow the defect's charge, by about 1 eV for each unit.", "definitions": "A level is the Fermi level at which two relaxed charges are equal in energy, whatever barrier lies between them. A vertical level keeps the atoms of its first charge, and has no attraction between electron and hole. Each method's edges are its own highest filled and lowest empty levels of the same cell with nothing added. They can be tail states, and they and the film's own traps can lie on the miscoordinated atoms that a fast quench leaves. U is the level at which a charge gains an electron less that at which it loses one. It is given only at sites where every carrier is on or beside the defect, and the spin on the Ge changes in both steps with no bond between anions made or broken, so its mean needn't be the difference of the mean levels. A carrier counts as spread if under about half of it lies in a sphere of 15 atoms' volume. So small a cell can't hold a shallow, hydrogen-like state. A state with no unpaired electron is spin-restricted. Each method has its own state of each charge, which is the lowest that it found, except that one with a spread carrier has to be 0.7 eV lower to count, and one with a carrier trapped elsewhere 0.5 eV. Charges that weren't tried can be lower, as the film itself can trap further carriers. A bond is any contact within 0.45 Å of the covalent radii's sum that no third atom bridges at over 80°. Formation energies have the Fermi level at the method's own valence edge, and exchange atoms with Ge and ω-Ti. They leave out what the glass itself gained, where undoing the defect shows a gain. If the Ge held all the change, its formal valence would be the charge plus 4. An atom's spin or share is that in its Voronoi cell.", "charges_tried": ["+1", "0", "−1", "−2"], "site": "3 of 6", "place_angstrom": [4.55, 3.09, 3.28], "bonds_of_the_Ti_that_was_there_in_r2scan": "O at 1.81, O at 1.82, O at 1.89, O at 2.00, O at 2.15 Å", "the_host_cells_atoms_by_number_of_bonds_in_r2scan": {"O": {"3": 5, "4": 50, "5": 7, "6": 1}, "Sr": {"6": 7, "7": 8, "8": 5, "9": 1}, "Ti": {"4": 3, "5": 11, "6": 7}}, "structure_before_relaxing_made_from_the_r2scan_host": {"lattice_angstrom": [[11.276, 0.061, 0.362], [0.058, 11.04, -0.125], [0.376, -0.13, 12.025]], "positions_angstrom": {"O1": [2.14, 9.88, 2.9], "O2": [3.63, 4.56, 11.23], "O3": [3.22, 4.97, 8.41], "O4": [2.1, 11.0, 0.43], "O5": [11.29, 9.67, 11.74], "O6": [5.73, 1.64, 10.66], "O7": [7.1, 1.14, 0.83], "O8": [6.98, 6.11, 3.68], "O9": [2.59, 9.4, 5.46], "O10": [4.28, 10.55, 9.58], "O11": [4.63, 5.08, 3.17], "O12": [5.54, 3.71, 0.81], "O13": [1.53, 6.75, 10.02], "O14": [5.35, 9.68, 12.7], "O15": [8.97, 7.04, 8.96], "O16": [0.37, 9.31, 8.55], "O17": [8.07, 4.92, 1.52], "O18": [10.39, 0.98, 8.86], "O19": [9.94, 7.05, 2.75], "O20": [-0.15, 11.78, 5.2], "O21": [0.63, 2.52, 0.6], "O22": [6.67, 8.73, 8.62], "O23": [0.37, 2.01, 3.26], "O24": [2.42, 8.28, 0.55], "O25": [10.29, 5.78, 11.93], "O26": [4.2, 2.72, 5.02], "O27": [6.93, 2.51, 6.36], "O28": [7.71, 4.92, 7.4], "O29": [10.54, 0.25, 1.98], "O30": [6.43, 3.23, 3.22], "O31": [10.13, 1.13, 11.49], "O32": [0.64, 5.27, 1.4], "O33": [10.93, 3.56, 9.68], "O34": [10.04, 6.41, 5.45], "O35": [6.11, 11.62, 7.82], "O36": [1.06, 6.45, 7.1], "O37": [7.2, 9.19, 2.48], "O38": [3.29, 2.39, 9.82], "O39": [5.06, 2.98, 8.04], "O40": [6.09, 7.84, 5.69], "O41": [0.86, 4.46, 4.18], "O42": [3.58, 0.94, 7.33], "O43": [8.44, 3.21, 11.34], "O44": [5.76, 6.49, 1.13], "O45": [10.09, 4.33, 3.09], "O46": [8.73, 1.11, 3.95], "O47": [5.36, 5.22, 5.94], "O48": [4.18, 8.35, 2.67], "O49": [6.08, 4.64, 9.6], "O50": [1.18, 0.4, 10.26], "O51": [10.3, 9.67, 4.11], "O52": [8.26, 2.51, 8.84], "O53": [4.23, 1.44, 2.59], "O54": [9.02, 9.31, 6.89], "O55": [5.28, 0.24, 5.3], "O56": [1.52, 2.73, 6.12], "O57": [1.11, 7.37, 3.73], "O58": [2.7, 3.57, 2.29], "O59": [9.91, 3.28, 6.23], "O60": [3.58, 7.83, 8.31], "O61": [3.52, 6.88, 4.87], "O62": [9.04, 9.82, 9.95], "O63": [7.53, 8.25, 11.92], "Sr64": [7.97, 4.18, 5.0], "Sr65": [3.69, 2.02, 12.33], "Sr66": [10.15, 5.21, 7.72], "Sr67": [8.67, 10.24, 0.58], "Sr68": [9.08, 2.47, 1.73], "Sr69": [6.44, 10.2, 10.55], "Sr70": [2.88, 4.71, 5.82], "Sr71": [5.87, 6.55, 7.92], "Sr72": [1.45, 1.84, 8.29], "Sr73": [8.78, 0.91, 6.92], "Sr74": [6.44, 11.49, 3.05], "Sr75": [0.22, 8.78, 1.76], "Sr76": [10.63, 7.65, 10.56], "Sr77": [1.16, 4.5, 11.0], "Sr78": [7.72, 5.71, 11.25], "Sr79": [2.66, 0.68, 4.68], "Sr80": [0.17, 8.72, 6.07], "Sr81": [8.3, 8.18, 4.55], "Sr82": [3.26, 5.99, 1.32], "Sr83": [2.47, 9.2, 10.27], "Sr84": [4.75, 9.56, 6.96], "Ti85": [6.33, 5.07, 2.27], "Ti86": [11.11, 6.03, 4.12], "Ti87": [11.38, 2.72, 5.44], "Ti88": [0.38, 0.63, 0.08], "Ti89": [5.36, 6.47, 4.74], "Ti90": [2.29, 6.6, 8.41], "Ti91": [6.87, 2.4, 11.86], "Ti92": [0.91, 3.57, 2.28], "Ti93": [6.06, 8.39, 1.34], "Ti94": [9.81, 5.61, 1.68], "Ti95": [2.75, 8.32, 4.05], "Ti96": [10.36, 0.39, 3.93], "Ti97": [4.26, 4.02, 9.63], "Ti98": [9.67, 2.36, 10.08], "Ti99": [4.56, 1.1, 8.98], "Ti100": [6.92, 3.5, 8.09], "Ti101": [8.45, 8.73, 8.5], "Ti102": [3.23, 9.59, 1.41], "Ti103": [5.26, 1.64, 6.4], "Ti104": [10.87, 10.64, 9.9], "Ge105": [4.55, 3.09, 3.28]}}, "gap_in_hse06_ev": 4.63, "gap_in_r2scan_ev": 3.29, "levels": [{"charges": "+1/0", "above_valence_edge_in_hse06_ev": 0.97, "below_conduction_edge_in_hse06_ev": 3.66, "above_valence_edge_in_r2scan_ev": 0.25, "notes_on_hse06": ["Here a carrier lies mainly on the film's atoms beyond the defect's first neighbours at charge +1, in a trap that the film has anyway or that the defect made."]}, {"charges": "0/−1", "above_valence_edge_in_hse06_ev": 4.09, "below_conduction_edge_in_hse06_ev": 0.54, "above_valence_edge_in_r2scan_ev": 3.27, "notes_on_hse06": ["Here the spin changes on the atoms beside the Ge, and hardly on the Ge itself."]}, {"charges": "−1/−2", "above_valence_edge_in_hse06_ev": 3.43, "below_conduction_edge_in_hse06_ev": 1.2, "above_valence_edge_in_r2scan_ev": 2.6, "notes_on_hse06": ["Here the spin changes on the atoms beside the Ge, and hardly on the Ge itself."]}, {"charges": "0/−2", "above_valence_edge_in_hse06_ev": 3.76, "below_conduction_edge_in_hse06_ev": 0.87, "above_valence_edge_in_r2scan_ev": 2.93}], "vertical_levels": [{"from_charge": "−1", "to_charge": "0", "above_valence_edge_in_hse06_ev": 2.88, "below_conduction_edge_in_hse06_ev": 1.75}, {"from_charge": "−2", "to_charge": "−1", "above_valence_edge_in_hse06_ev": 1.38, "below_conduction_edge_in_hse06_ev": 3.25}], "states_in_hse06": [{"charge": "+1", "unpaired_electrons": 1, "carriers": "some trapped elsewhere in the film", "lowest_of_the_charges_tried_at_fermi_levels": "below 0.97 eV", "formation_energy_in_r2scan_ev": 4.36, "correction_included_in_hse06_ev": 0.1, "bonds_of_the_added_Ge": "O at 1.74, O at 1.77, O at 1.78, O at 1.78 Å", "atoms_with_most_spin": [{"atom": "O35", "spin": 0.87, "from_the_added_atom_angstrom": 5.5, "bonds": "Ti at 2.06, Ti at 2.29, Sr at 2.87, Sr at 2.93, Sr at 2.94 Å"}], "other_minima": [{"uncorrected_energy_over_this_in_hse06_ev": 0.67, "unpaired_electrons": 1}, {"uncorrected_energy_over_this_in_hse06_ev": 0.76, "unpaired_electrons": 1, "carriers": "on or beside the defect"}], "unpaired_electrons_tried_in_either_method": [1], "starts": {"HSE06": 3, "r²SCAN": 10}, "largest_force_ev_per_angstrom": 0.015, "relaxed_positions_of_atoms_that_moved_over_0.15_angstrom": {"O3": [3.13, 4.82, 8.45], "O11": [4.6, 4.8, 3.23], "O22": [6.69, 8.87, 8.53], "O26": [4.3, 2.75, 5.17], "O30": [6.6, 3.17, 3.31], "O35": [6.29, 11.62, 8.05], "O39": [5.16, 2.81, 8.21], "O47": [5.29, 5.28, 6.08], "O53": [4.27, 1.61, 2.73], "O55": [5.38, 0.26, 5.43], "O58": [2.49, 3.66, 2.11], "O61": [3.57, 6.86, 4.69], "Sr71": [6.02, 6.62, 7.96], "Ti99": [4.5, 1.12, 9.15], "Ge105": [4.83, 3.07, 3.5]}}, {"charge": "0", "unpaired_electrons": 0, "lowest_of_the_charges_tried_at_fermi_levels": "above 0.97 eV and below 3.76 eV", "formation_energy_in_r2scan_ev": 4.61, "bonds_of_the_added_Ge": "O at 1.74, O at 1.76, O at 1.78, O at 1.79 Å", "unpaired_electrons_tried_in_either_method": [0], "starts": {"HSE06": 1, "r²SCAN": 9}, "largest_force_ev_per_angstrom": 0.039, "relaxed_positions_of_atoms_that_moved_over_0.15_angstrom": {"O11": [4.6, 4.79, 3.18], "O21": [0.45, 2.51, 0.57], "O26": [4.3, 2.74, 5.16], "O30": [6.61, 3.19, 3.28], "O32": [0.5, 5.32, 1.37], "O53": [4.28, 1.62, 2.69], "O58": [2.47, 3.64, 2.08], "O61": [3.54, 6.82, 4.67], "Ge105": [4.83, 3.06, 3.52]}}, {"charge": "−1", "unpaired_electrons": 1, "carriers": "on or beside the defect", "formation_energy_in_r2scan_ev": 7.89, "correction_included_in_hse06_ev": 0.1, "bonds_of_the_added_Ge": "O at 1.75, O at 1.77, O at 1.77, O at 1.79 Å", "atoms_with_most_spin": [{"atom": "Ti85", "spin": 0.83, "from_the_added_atom_angstrom": 2.8, "bonds": "O at 1.94, O at 1.96, O at 2.06, O at 2.06, O at 2.07, O at 2.14 Å"}], "other_minima": [{"uncorrected_energy_over_this_in_hse06_ev": -0.14, "unpaired_electrons": 1, "carriers": "some trapped elsewhere in the film"}, {"uncorrected_energy_over_this_in_hse06_ev": 0.69, "unpaired_electrons": 1}], "unpaired_electrons_tried_in_either_method": [1], "starts": {"HSE06": 3, "r²SCAN": 14}, "largest_force_ev_per_angstrom": 0.033, "relaxed_positions_of_atoms_that_moved_over_0.15_angstrom": {"O3": [3.08, 4.82, 8.46], "O11": [4.51, 4.73, 3.29], "O15": [9.05, 7.14, 8.79], "O21": [0.43, 2.52, 0.56], "O26": [4.28, 2.7, 5.24], "O30": [6.59, 3.1, 3.36], "O45": [10.0, 4.44, 3.15], "O47": [5.3, 5.29, 6.07], "O53": [4.25, 1.59, 2.76], "O58": [2.46, 3.63, 2.05], "O61": [3.57, 6.85, 4.68], "Ti92": [0.77, 3.6, 2.22], "Ge105": [4.82, 3.02, 3.59]}}, {"charge": "−2", "unpaired_electrons": 0, "carriers": "on or beside the defect", "lowest_of_the_charges_tried_at_fermi_levels": "above 3.76 eV", "formation_energy_in_r2scan_ev": 10.48, "correction_included_in_hse06_ev": 0.32, "bonds_of_the_added_Ge": "O at 1.88, O at 1.89, O at 1.96, Sr at 3.12 Å", "other_minima": [{"uncorrected_energy_over_this_in_hse06_ev": 0.42, "unpaired_electrons": 2, "carriers": "some trapped elsewhere in the film"}], "unpaired_electrons_tried_in_either_method": [0, 2], "starts": {"HSE06": 2, "r²SCAN": 21}, "largest_force_ev_per_angstrom": 0.009, "relaxed_positions_of_atoms_that_moved_over_0.15_angstrom": {"O1": [2.05, 9.74, 3.0], "O2": [3.62, 4.75, 11.18], "O4": [1.89, 11.08, 0.43], "O12": [5.71, 3.73, 0.74], "O14": [5.41, 9.2, 12.49], "O15": [9.11, 7.11, 8.81], "O21": [0.32, 2.57, 0.58], "O26": [4.36, 2.78, 5.15], "O30": [6.74, 3.4, 3.25], "O46": [8.66, 0.97, 4.03], "O48": [4.18, 8.35, 2.87], "O53": [4.0, 0.22, 2.25], "O58": [2.49, 3.56, 2.02], "O63": [7.83, 8.08, 11.88], "Sr64": [7.97, 4.34, 5.14], "Sr65": [3.79, 1.81, 12.54], "Sr68": [8.96, 2.52, 1.93], "Sr74": [6.31, 11.36, 3.04], "Sr79": [2.75, 0.61, 4.55], "Sr83": [2.47, 9.19, 10.43], "Ti93": [6.26, 8.24, 1.2], "Ti102": [3.41, 9.6, 1.67], "Ge105": [4.81, 3.09, 3.34]}}]}